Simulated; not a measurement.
{"formula": "CaHfV2O8", "space_group": "I-4m2", "property": "shifts of the vibrations at Γ with pressure", "method": {"name": "harmonic modes at Γ, from force constants by perturbation theory in r²SCAN, in cells with 2% less and more volume, with the shape and atoms relaxed", "program": "The DFT code, with our own scripts for the modes and their slopes", "known_error": "In our tests on 14 insulators without moments, half of 62 measured slopes, all under 10 cm⁻¹ per GPa, were met within 0.4, and nine in ten within 1.1."}, "notes": ["A Grüneisen parameter is −d ln ν/d ln V, and a slope is that times the frequency over the bulk modulus, both at zero pressure and 0 K.", "In our tests, two codes' Grüneisen parameters differed by up to 0.15 for lines above 170 cm⁻¹, and mostly by up to 0.4 for those from 90 to 150, and none under 90 was compared. For a line near 90 cm⁻¹ that pressure softens fast, they were −5.9 and −4.4.", "Polar modes are taken at their transverse frequencies.", "The values leave out spin–orbit coupling.", "The remaining notes are on the crystal's structure and ground state.", "In our tests on thirteen oxides of pentavalent V, the gap in r²SCAN was from 13% narrower than the measured one to 30% wider, and more often wider."], "values": {"highest_mode_slope_cm-1_per_GPa": 5.6, "highest_mode_gruneisen_parameter": 0.9, "least_gruneisen_parameter_of_modes_from_50_cm-1": -9.7, "modes": [{"frequency_cm-1": 90, "symmetry": "A2", "allowed_in": "neither Raman nor infrared", "gruneisen_parameter": -9.7, "slope_cm-1_per_GPa": -5.8, "kinetic_energy_and_motion": "O 100%; turns VO₄ groups"}, {"frequency_cm-1": 138, "symmetry": "E", "allowed_in": "Raman and infrared", "gruneisen_parameter": 1.9, "slope_cm-1_per_GPa": 1.8, "kinetic_energy_and_motion": "Hf 42%, V 25%, Ca 18%"}, {"frequency_cm-1": 150, "symmetry": "B2", "allowed_in": "Raman and infrared", "gruneisen_parameter": 2.5, "slope_cm-1_per_GPa": 2.5, "kinetic_energy_and_motion": "Hf 54%, O 18%, Ca 18%"}, {"frequency_cm-1": 164, "symmetry": "E", "allowed_in": "Raman and infrared", "gruneisen_parameter": -0.6, "slope_cm-1_per_GPa": -0.6, "kinetic_energy_and_motion": "O 87%; turns VO₄ groups"}, {"frequency_cm-1": 191, "symmetry": "E", "allowed_in": "Raman and infrared", "gruneisen_parameter": 2.6, "slope_cm-1_per_GPa": 3.3, "kinetic_energy_and_motion": "O 50%, V 26%"}, {"frequency_cm-1": 206, "symmetry": "A2", "allowed_in": "neither Raman nor infrared", "gruneisen_parameter": -1.09, "slope_cm-1_per_GPa": -1.5, "kinetic_energy_and_motion": "O 100%; turns VO₄ groups"}, {"frequency_cm-1": 231, "symmetry": "B2", "allowed_in": "Raman and infrared", "gruneisen_parameter": 1.39, "slope_cm-1_per_GPa": 2.1, "kinetic_energy_and_motion": "O 41%, Ca 35%, V 20%"}, {"frequency_cm-1": 243, "symmetry": "E", "allowed_in": "Raman and infrared", "gruneisen_parameter": 0.92, "slope_cm-1_per_GPa": 1.5, "kinetic_energy_and_motion": "O 84%"}, {"frequency_cm-1": 264, "symmetry": "B1", "allowed_in": "Raman", "gruneisen_parameter": -0.68, "slope_cm-1_per_GPa": -1.2, "kinetic_energy_and_motion": "O 100%; bends VO₄ groups"}, {"frequency_cm-1": 307, "symmetry": "B2", "allowed_in": "Raman and infrared", "gruneisen_parameter": 1.31, "slope_cm-1_per_GPa": 2.7, "kinetic_energy_and_motion": "O 37%, Ca 33%, V 29%; shifts VO₄ groups"}, {"frequency_cm-1": 308, "symmetry": "E", "allowed_in": "Raman and infrared", "gruneisen_parameter": 2.09, "slope_cm-1_per_GPa": 4.3, "kinetic_energy_and_motion": "Ca 45%, O 41%"}, {"frequency_cm-1": 334, "symmetry": "E", "allowed_in": "Raman and infrared", "gruneisen_parameter": 1.16, "slope_cm-1_per_GPa": 2.6, "kinetic_energy_and_motion": "O 68%, V 18%"}, {"frequency_cm-1": 370, "symmetry": "B1", "allowed_in": "Raman", "gruneisen_parameter": 0.07, "slope_cm-1_per_GPa": 0.2, "kinetic_energy_and_motion": "O 100%; bends VO₄ groups"}, {"frequency_cm-1": 381, "symmetry": "A1", "allowed_in": "Raman", "gruneisen_parameter": 0.7, "slope_cm-1_per_GPa": 1.8, "kinetic_energy_and_motion": "O 100%; bends VO₄ groups"}, {"frequency_cm-1": 412, "symmetry": "E", "allowed_in": "Raman and infrared", "gruneisen_parameter": 0.3, "slope_cm-1_per_GPa": 0.8, "kinetic_energy_and_motion": "O 88%; bends VO₄ groups"}, {"frequency_cm-1": 427, "symmetry": "B2", "allowed_in": "Raman and infrared", "gruneisen_parameter": 1.06, "slope_cm-1_per_GPa": 3.0, "kinetic_energy_and_motion": "O 69%, V 26%; bends VO₄ groups"}, {"frequency_cm-1": 477, "symmetry": "A1", "allowed_in": "Raman", "gruneisen_parameter": 0.65, "slope_cm-1_per_GPa": 2.1, "kinetic_energy_and_motion": "O 100%; bends VO₄ groups"}, {"frequency_cm-1": 509, "symmetry": "B2", "allowed_in": "Raman and infrared", "gruneisen_parameter": 0.72, "slope_cm-1_per_GPa": 2.5, "kinetic_energy_and_motion": "O 74%, V 25%; bends VO₄ groups"}, {"frequency_cm-1": 775, "symmetry": "E", "allowed_in": "Raman and infrared", "gruneisen_parameter": 1.14, "slope_cm-1_per_GPa": 5.9, "kinetic_energy_and_motion": "O 66%, V 34%; stretches V–O antisymmetrically"}, {"frequency_cm-1": 784, "symmetry": "B2", "allowed_in": "Raman and infrared", "gruneisen_parameter": 1.18, "slope_cm-1_per_GPa": 6.2, "kinetic_energy_and_motion": "O 63%, V 37%; stretches V–O antisymmetrically"}, {"frequency_cm-1": 857, "symmetry": "E", "allowed_in": "Raman and infrared", "gruneisen_parameter": 0.94, "slope_cm-1_per_GPa": 5.4, "kinetic_energy_and_motion": "O 73%, V 27%; stretches V–O antisymmetrically"}, {"frequency_cm-1": 863, "symmetry": "B2", "allowed_in": "Raman and infrared", "gruneisen_parameter": 0.9, "slope_cm-1_per_GPa": 5.2, "kinetic_energy_and_motion": "O 69%, V 30%; stretches V–O antisymmetrically"}, {"frequency_cm-1": 899, "symmetry": "A1", "allowed_in": "Raman", "gruneisen_parameter": 1.03, "slope_cm-1_per_GPa": 6.2, "kinetic_energy_and_motion": "O 100%; stretches V–O symmetrically"}, {"frequency_cm-1": 925, "symmetry": "A1", "allowed_in": "Raman", "gruneisen_parameter": 0.9, "slope_cm-1_per_GPa": 5.6, "kinetic_energy_and_motion": "O 100%; stretches V–O symmetrically"}], "bulk_modulus_GPa": 150, "percent_change_of_axes_for_1_percent_of_volume": {"a": 0.4, "c": 0.21}}, "structure": {"cell": {"a": 6.985, "c": 6.128}, "sites": [["Ca", "2a", 0, 0, 0], ["Hf", "2c", 0, 0.5, 0.25], ["V", "2b", 0, 0, 0.5], ["V", "2d", 0, 0.5, 0.75], ["O", "8i", 0.1978, 0, 0.6646], ["O", "8i", 0.3219, 0, 0.06]], "relaxed_in": "r²SCAN", "starting_structure": "a calculated one from the Alexandria database"}, "ground_state": {"method": "r²SCAN", "program": "dft", "energy_above_hull_meV_per_atom": 5, "magnetic_order": "none"}, "notes_on_the_results": {"notes": ["A separate calculation of its harmonic spectrum, by frozen waves, found no imaginary mode at its own wavevectors."]}, "run_times": {"this_property": ["r²SCAN relaxation in a fixed cell, 5 runs (12 atoms, 256 k-points): from 9 s (2 steps) to 16 s (4 steps) on 16 vCPUs (AMD EPYC), summing to 59 s.", "r²SCAN DFPT Γ-point phonons with their ground state, 3 runs (12 atoms, 5×5×5 k-mesh): 15 to 17 s each on 16 vCPUs (AMD EPYC), summing to 48 s.", "Together these used 29 vCPU-minutes."]}}